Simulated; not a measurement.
{"material": "Fd-3m YIr₂(111) on Pm-3m Cu₃Au(111)", "family": "joints between two conductors", "design": {"substrate": "Cu3Au", "film": "YIr2", "fit": 1}, "method": "One abrupt interface between two stoichiometric slabs in vacuum, at 0 K, with the film strained to the substrate. Each crystal was relaxed beforehand in r²SCAN+rVV10 in VASP. The learned potential PET-MAD ranked its faces and endings, and with D3 chose the arrangement, and but for a ferromagnet set the film's thinning and inner displacements and each slab's far face, which DFT holds as they are. r²SCAN+rVV10 in our DFT code (PAW, 480 eV, dipole correction) relaxed up to 6 Å on each side of the interface, and the same atoms of each slab alone, for up to three pairs of endings. The values are those of the pair with the highest work of separation less what its two cuts cost in the potential.", "check_against_measurements": {"summary": "The works were compared with published values for 30 pairs. The 6 pairs of solid elements, whose values rest on estimated surface energies, were 0.27 J/m² off (root mean square), but the 24 of a metal on a carbide, nitride or boride, mostly measured as liquid drops and then raised by 28% (the median by which the solid metals' calculated surface energies exceed their liquids' measured surface tensions), were 1.3 J/m² too high on average, and their differences hardly beat predicting none (1.15 against 1.26 J/m²). The work functions of 41 faces, nearly all of elements, were 0.31 eV off, and 0.11 eV too low on average. Works between other compounds, and the distance, are unchecked. About a fifth of the library was added after this comparison: most of its magnets, ordered alloys and semimetals, every crystal of over 24 atoms, and those with Pr, Nd or a noble gas.", "properties": {"work of separation": {"bar": "missed, with an error in a change of 1.18 J/m², against a bar of 0.45 and 1.44 for predicting no change", "least_change_taken_as_resolved": "1.45 J/m²"}, "contact potential": {"bar": "missed, with an error in a change of 0.41 eV, against a bar of 0.30 and 0.82 for predicting no change", "least_change_taken_as_resolved": "0.45 eV"}}}, "known_limit": "Where a line on other endings gives only their values, their warnings weren't printed. Such an ending may have a field, charge in its bands, next to no gap or rearranged atoms, as about half of those in a test of junctions did.", "warnings": ["Nothing tests whether the two crystals would react, or whether this interface could be grown. Other faces, endings or oxygen contents can give very different values."], "substrate": {"formula": "Cu3Au", "space_group": "Pm-3m", "lattice_lengths_A": [3.726, 3.726, 3.726], "face": "(111)", "cells_in_the_ending": 1, "outer_planes_before_relaxing": "Cu₃Au, Cu₃Au at 2.2 Å", "bare_work_function_eV": 5.0}, "film": {"formula": "YIr2", "space_group": "Fd-3m", "lattice_lengths_A": [7.514, 7.514, 7.514], "face": "(111)", "cells_in_the_ending": 1, "outer_planes_before_relaxing": "Ir, Y at 0.5 Å, Ir₃ at 2.2 Å", "bare_work_function_eV": 3.54}, "fit": "1 cell of YIr₂(111) on 1 of Cu₃Au(111), with [1-10] along [10-1], in 24.0 Å² and 42 atoms; the film is strained by −0.8% and −0.8% in the plane and +0.9% along its normal", "values": {"work_of_separation_J_per_m2": 3.35, "shortest_distance_across_A": 2.54, "contact_potential_eV": -1.47}, "standard_errors": {}, "definitions": {"work_of_separation_J_per_m2": "The energy to part the interface into two relaxed slabs, with the film still strained.", "shortest_distance_across_A": "The shortest distance between an atom of the substrate and one of the film.", "contact_potential_eV": "The film's work function less the substrate's, on the bare faces that join."}, "search": ["the learned potential PET-MAD, with D3's dispersion, relaxed 48 placings of 3 pairs of endings, and has a work of separation of 3.50 J/m² for this one", "Cu₃Au ends, before relaxing and in one cell of its face, in Cu₃Au, Cu₃Au at 2.2 Å", "YIr₂ ends, before relaxing and in one cell of its face, in Ir, Y at 0.5 Å, Ir₃ at 2.2 Å"], "other_endings": ["in the same DFT with YIr₂ ending in Y, Ir at 0.5 Å, Y at 1.1 Å, Ir₃ at 2.7 Å, which ranks 0.19 J/m² behind: contact potential −1.16 eV and work of separation 3.32 J/m²", "in the same DFT with YIr₂ ending in Y, Ir₃ at 1.6 Å, which ranks 1.44 J/m² behind: contact potential −2.74 eV and work of separation 1.93 J/m²"], "bonding": "shortest distance across 2.54 Å (Ir–Cu, the film's atom first); contacts within 1.17 times their covalent radii and 0.7 Å of both atoms' shortest: Ir–Cu 12.5 per nm² at 2.54–2.56 Å, Y–Cu 12.5 per nm² at 2.92–2.93 Å", "structure": {"cell_A": [[5.269, 0.0, 0.0], [-2.635, 4.563, 0.0], [0.0, 0.0, 38.4]], "symbols": "Cu Cu Cu Au Cu Cu Cu Au Cu Cu Cu Au Cu Cu Cu Au Cu Cu Cu Au Cu Cu Cu Au Y Ir Ir Ir Y Ir Y Ir Ir Ir Y Ir Y Ir Ir Ir Y Ir", "substrate_atoms": 24, "positions_from_the_learned_potential_A": [[-1.36, 3.83, 6.85], [0.0, 1.47, 6.85], [1.36, 3.83, 6.85], [2.64, 1.52, 6.74], [3.94, 0.77, 8.94], [2.64, 3.03, 8.94], [1.33, 0.77, 8.94], [0.0, 3.04, 8.95], [1.32, 2.28, 11.08], [2.63, 0.0, 11.07], [3.95, 2.28, 11.07], [0.0, 0.0, 11.07], [-1.33, 3.81, 13.19], [0.0, 1.51, 13.19], [1.32, 3.81, 13.19], [2.64, 1.52, 13.24], [4.01, 0.73, 15.36], [2.63, 3.11, 15.35], [1.27, 0.74, 15.37], [-0.0, 3.05, 15.29], [1.36, 2.29, 17.36], [2.65, 0.03, 17.35], [3.91, 2.27, 17.35], [0.02, 0.03, 17.9], [2.63, 4.54, 31.66], [3.91, 2.25, 30.24], [2.63, 0.01, 30.24], [1.33, 2.24, 30.23], [2.62, 4.55, 28.51], [-0.01, 3.03, 28.1], [2.62, 1.5, 27.5], [1.3, 3.79, 25.89], [-0.02, 1.51, 25.89], [-1.34, 3.78, 25.89], [2.62, 1.5, 24.2], [2.62, 4.55, 23.73], [-0.01, 3.03, 23.13], [1.29, 0.73, 21.51], [2.62, 3.04, 21.52], [3.97, 0.73, 21.5], [-0.01, 3.03, 19.82], [2.62, 1.5, 19.4]], "relaxed_positions_A": [[-1.36, 3.83, 6.85], [0.0, 1.47, 6.85], [1.36, 3.83, 6.85], [2.64, 1.52, 6.74], [3.94, 0.77, 8.94], [2.64, 3.03, 8.94], [1.33, 0.77, 8.94], [0.0, 3.04, 8.95], [1.32, 2.28, 11.08], [2.63, 0.0, 11.07], [3.95, 2.28, 11.07], [0.0, 0.0, 11.07], [-1.33, 3.81, 13.2], [0.0, 1.52, 13.2], [1.32, 3.81, 13.2], [2.64, 1.52, 13.23], [3.97, 0.75, 15.36], [2.61, 3.1, 15.36], [1.26, 0.75, 15.36], [-0.02, 3.06, 15.31], [1.34, 2.28, 17.39], [2.62, 0.05, 17.39], [3.89, 2.28, 17.39], [-0.02, 0.02, 17.79], [2.64, 4.54, 31.71], [3.93, 2.25, 30.29], [2.64, 0.01, 30.29], [1.34, 2.24, 30.28], [2.64, 4.55, 28.56], [0.0, 3.03, 28.15], [2.63, 1.5, 27.55], [1.32, 3.79, 25.94], [-0.0, 1.51, 25.95], [-1.32, 3.78, 25.94], [2.62, 1.51, 24.26], [2.63, 4.55, 23.78], [-0.01, 3.03, 23.17], [1.28, 0.74, 21.56], [2.63, 3.05, 21.58], [3.93, 0.76, 21.63], [-0.03, 3.04, 19.86], [2.6, 1.52, 19.46]], "largest_force_eV_per_A": 0.019}, "run_times": ["structure search with the learned potential PET-MAD and D3 (42 atoms): 168 s on 16 vCPUs (AMD EPYC).", "r²SCAN+rVV10 relaxation of a slab in our DFT code, 3 runs (18 to 42 atoms): 65 to 247 s each on 16 vCPUs (AMD EPYC, Intel Xeon).", "r²SCAN+rVV10 single point of a slab in our DFT code, 5 runs (18 to 42 atoms): 25 to 111 s each on 16 vCPUs (AMD EPYC, Intel Xeon).", "r²SCAN+rVV10 relaxation of a slab in our DFT code, 4 runs (18 to 42 atoms): 36 to 112 s each on 16 vCPUs (AMD EPYC, Intel Xeon).", "r²SCAN+rVV10 single point of a slab in our DFT code, 2 runs (18 atoms): 49 to 59 s each on 16 vCPUs (AMD EPYC)."]}